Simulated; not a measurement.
{"formula": "CaAl2O4", "space_group": "P2_1/c", "property": "surface energy and band edges", "of": {"face": "(0 0 1)", "termination": "2 O, with O at 0.23 Å beneath it as cut"}, "method": {"name": "r²SCAN on a slab, with HSE06 for the band edges that are marked so", "program": "dft", "known_error": "In our tests on ten faces, ionisation energies were on average 0.4 eV off in HSE06 and 0.8 in r²SCAN, and up to 1.1 and 1.7 too low (MgO), and seven faces' affinities 0.3 and 0.4 eV off on average, and up to 0.9 and 1.2; the surface energy is untested."}, "notes": ["The cut parts groups that share a corner in the crystal, and leaves the bridging O on only one of them. Such a face may bond again in a way that wasn't found, and lie much lower.", "The band edges are the crystal's own, and leave out the face's states in the gap.", "The cut breaks 5.9 Al–O (1.75 to 1.77 Å) and 5.9 Ca–O (2.31 to 2.33 Å) bonds per nm², for the two new faces together.", "The slab is bare and stoichiometric. A learned potential (PET-OMat) chose its cut and starting positions, from which r²SCAN relaxed it, with its middle held. A reconstruction may have been missed.", "The remaining notes are on the crystal's structure and ground state.", "The measured crystal that matches it was made under high pressure, and may be only metastable at normal pressure.", "A real form can lie above another if it is made at high pressure or temperature. DFT can also misrank two forms, as r²SCAN puts rutile above anatase, and hcp Co above bcc.", "The gap in r²SCAN is typically 20 to 30% too narrow, by our tests."], "caution": "Some of these results are doubtful; see the notes after them.", "structure": {"cell": {"a": 7.937, "b": 8.604, "c": 10.274, "beta": 94.99}, "sites": [["Ca", "4e", 0.0008, 0.2141, 0.128], ["Ca", "4e", 0.4653, 0.2413, 0.1461], ["Al", "4e", 0.1787, 0.5559, 0.1388], ["Al", "4e", 0.2255, 0.0591, 0.3682], ["Al", "4e", 0.2934, 0.6081, 0.6162], ["Al", "4e", 0.304, 0.0976, 0.8901], ["O", "4e", 0.0212, 0.5156, 0.8301], ["O", "4e", 0.151, 0.7424, 0.0726], ["O", "4e", 0.2147, 0.0654, 0.0393], ["O", "4e", 0.23, 0.2442, 0.2921], ["O", "4e", 0.2712, 0.0777, 0.5376], ["O", "4e", 0.2844, 0.5752, 0.2974], ["O", "4e", 0.3495, 0.5665, 0.7824], ["O", "4e", 0.4886, 0.6578, 0.5612]], "relaxed_in": "r²SCAN", "starting_structure": "a measured one from the Crystallography Open Database", "slab": {"atoms": 112, "thickness_A": 20.5, "surface_cell": {"a": 7.94, "b": 8.6, "gamma": 90.0}}}, "values": {"surface_energy_J_per_m2": 1.69, "ionisation_energy_eV": 7.62, "electron_affinity_eV": 2.37, "ionisation_energy_hse06_eV": 8.41, "electron_affinity_hse06_eV": 2.15, "gap_at_face_eV": 3.84, "filled_surface_states_above_valence_top_eV": 1.12, "empty_surface_states_below_conduction_bottom_eV": 0.29, "tensile_surface_stress_averaged_over_directions_N_per_m": -1.2, "outer_atoms_move_out_from_slab_middle_A": {"O": -0.17}}, "ground_state": {"method": "r²SCAN", "program": "dft", "energy_above_hull_meV_per_atom": 10, "magnetic_order": "none"}, "notes_on_the_results": {"notes": ["Relaxing forms new Al–O bonds of 1.89 Å in place of severed ones.", "It moves O atoms by up to 1.7 Å, so the values are of a face that has rearranged, and may no longer end as it was cut.", "The surface energy isn't converged with thickness: a thinner slab gives 1.87 J/m².", "The gap at the face isn't converged with thickness: a thinner slab's is at most 3.51 eV.", "The surface stress isn't converged with thickness: a thinner slab gives -0.5 N/m.", "Another cut of this face gives 1.75 J/m².", "The remaining notes are on the crystal's structure and ground state.", "The crystal lies 10 meV per atom above another structure of this formula, one from the Materials Project in space group P2_1/m."]}, "run_times": {"this_property": ["The learned potential PET-OMat, first guess at the structure, which DFT may not use (56 atoms): 13 s on 4 vCPUs (AMD EPYC).", "The learned potential PET-OMat, screening and relaxations of candidate slabs, 4 runs: from 4.3 min (at most 128 atoms, 1 face) to 17 min (at most 200 atoms, 5 faces) on 16 vCPUs (AMD EPYC), summing to 41 min.", "r²SCAN relaxation in a fixed cell, 10 runs (cell with vacuum): from 30 s (56 atoms, 6 k-points, 7 steps) to 4.3 min (168 atoms, 6 k-points, 9 steps) on 16 vCPUs (AMD EPYC), summing to 17 min.", "r²SCAN single point, 15 runs: from 13 s (56 atoms, 18 k-points) to 1.8 min (168 atoms, 6 k-points, cell with vacuum) on 16 vCPUs (AMD EPYC), summing to 11 min.", "r²SCAN single point (56 atoms, 4 k-points, cell with vacuum): 56 s on 4 vCPUs (AMD EPYC).", "r²SCAN single point with band energies, 6 runs: from 17 s (56 atoms, 12 k-points, bands at 1 k-point) to 5.6 min (168 atoms, 6 k-points, bands at 17 k-points, cell with vacuum) on 16 vCPUs (AMD EPYC), summing to 17 min.", "r²SCAN single point with band energies (56 atoms, 8 k-points, bands at 1 k-point): 33 s on 4 vCPUs (AMD EPYC).", "HSE06 single point with band energies (56 atoms, 8 k-points, bands at 2 k-points): 46 s on 16 vCPUs (AMD EPYC).", "HSE06 single point, 2 runs (56 atoms, 4 k-points, cell with vacuum): 9.9 to 13 min each on 16 vCPUs (AMD EPYC).", "Together these used 29 vCPU-hours.", "These runs were for 5 cuts of its faces together."]}}